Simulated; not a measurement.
{"formula": "Tl2HfSe3", "space_group": "P2_1/m", "property": "point defect", "of": {"defect": "Se vacancy", "site": ["Se", "2e", 0.1307, 0.25, 0.69]}, "method": {"name": "DD-RSH-CAM supercell at one k-point, with the atoms held where r²SCAN+rVV10 left them after a search in PBEsol, and corrected for its size", "program": "VASP 6.6.1, with our DFT code for the band gap and the permittivities, our DFT code for the step to the valence-band top, and pydefect 0.10.1 for the correction", "known_error": "Seven anion vacancies' levels were 0.2 eV from measured ones on average. Any check of this hybrid's levels against measurement, here or in the notes, used r²SCAN's step from the supercell's highest filled level to the valence-band top. None was repeated with the hybrid's own step, which is used here. That step is calculated in our DFT code, and is taken to be the same in VASP."}, "notes": ["Charges from +2 to 0 were calculated, in a supercell of 48 atoms whose images lie 11.3 Å apart. There, at one mean-value k-point, away from Γ, VASP relaxed nine defect structures with PBEsol, and then, with r²SCAN+rVV10, the best at each charge that the defect held. A relaxation stops, often at its first step in the second functional, once it is predicted to gain under 4 meV more in the first or 8 meV in the second, and that gain is counted. One that runs out of steps may have up to 50 meV left. The size correction (after Kumagai and Oba) uses a static permittivity of 21 to 29 by axis. Of three sites it is on the one that is lowest at a charge of +2, by 0.53 and 0.69 eV in PBEsol. Its other charges were started only there, and on another site its levels may differ.", "The remaining notes are on the crystal's structure and ground state.", "Without spin–orbit coupling, a narrow gap in r²SCAN+rVV10 of a compound of Sb, Te, Hg or Tl can be too wide as well as too narrow.", "With spin–orbit coupling a gap in r²SCAN+rVV10 is usually too narrow, so it needn't be nearer the real one than the gap without."], "caution": "Some of these results are doubtful; see the notes after them.", "structure": {"cell": {"a": 8.146, "b": 3.882, "c": 10.623, "beta": 97.39}, "sites": [["Tl", "2e", 0.0639, 0.25, 0.1587], ["Tl", "2e", 0.7504, 0.25, 0.5038], ["Hf", "2e", 0.4101, 0.25, 0.8345], ["Se", "2e", 0.1307, 0.25, 0.69], ["Se", "2e", 0.4526, 0.25, 0.2891], ["Se", "2e", 0.6913, 0.25, 0.0139]], "relaxed_in": "r²SCAN+rVV10", "starting_structure": "a measured one from the Crystallography Open Database"}, "values": {"host_band_gap_eV": 1.09, "stable_charges": [2, 1, 0], "further_charges_may_be_stable": true, "transition_levels": [{"charges": "+2/+1", "above_valence_band_eV": 0.56, "below_conduction_band_eV": 0.53}, {"charges": "+1/0", "above_valence_band_eV": 0.77, "below_conduction_band_eV": 0.32}]}, "ground_state": {"method": "r²SCAN+rVV10", "program": "our DFT code", "energy_above_hull_meV_per_atom": 0, "magnetic_order": "none"}, "notes_on_the_results": {"notes": ["VASP then ran DD-RSH-CAM on three of the defect's structures and on the perfect cell, with the atoms held. Those are the states that were stable in r²SCAN or might become so, and the hybrid hasn't tested any other charge. The valence-band top is the perfect cell's highest level, moved by DD-RSH-CAM's own step from its k-point to the true top, and the gap of 1.1 eV is DD-RSH-CAM's by our DFT code. These values leave out spin–orbit coupling, which narrows the ground state's gap by 0.13 eV. The step from the perfect cell's highest filled level to the valence-band top is 0.40 eV, by two DD-RSH-CAM runs in our DFT code on r²SCAN+rVV10's structures: the perfect supercell at its one k-point, and the crystal's own cell on a k-mesh. Having only one k-point shifts that level, usually downwards through the exact exchange, and counting the step from it cancels that error. DD-RSH-CAM's share of exact exchange falls from 100% at short range to 11% at long range, which is the inverse of the crystal's electronic permittivity, and is half way between at 0.4 Å. Where a band edge is made of d levels whose shell isn't full, DD-RSH-CAM's gap can be far too wide: by 1 to 3 eV in the monoxides from MnO to NiO (Liu et al., 2020, J. Phys.: Condens. Matter 32, 015502). In our tests it is 0.7 eV too wide in TiO₂, whose shell is empty, and in LiCoO₂, whose cobalt has no moment, it is 6.5 eV where HSE06 gives 4.2.", "As the Fermi level rises through the gap, the defect's charge goes from +2 to +1, then 0. (+2/+1) lies 0.56 eV above the valence-band top and 0.53 eV below the conduction-band bottom. (+1/0) lies 0.77 eV above the valence-band top and 0.32 eV below the conduction-band bottom. No negative state was found to be stable in the gap.", "Counting from the valence-band top, the study from r²SCAN+rVV10's energies, in HSE06's gap of 1.0 eV, has (+2/+1) at 0.45 eV; (+1/0) at 0.64 eV. That puts (+2/+1) 0.57 eV and (+1/0) 0.39 eV below HSE06's conduction-band bottom. Not all of that study's levels are settled.", "At a charge of +2, its nearest Hf (at first 2.58 Å away) moves about 0.55 Å outwards, and its 4 nearest Tl (at first 3.08 Å away) move about 0.15 Å outwards. At a charge of +1, with one unpaired electron and 64% of the atoms' spin on one Hf and four Tl, its nearest Hf (at first 2.58 Å away) moves about 0.5 Å outwards, and its 4 nearest Tl (at first 3.08 Å away) move by 0.1 to 0.4 Å inwards. At a charge of 0, its nearest Hf (at first 2.58 Å away) moves about 0.4 Å outwards, and its 4 nearest Tl (at first 3.08 Å away) move about 0.4 Å inwards.", "No run was made at a negative charge, since the search stops where PBEsol shows no level of the defect's own for more electrons, so such a state isn't ruled out.", "The charge +1 is stable by only 0.10 eV, which is within this method's error, so it may not be stable at all."]}, "run_times": {"this_property": ["Our DFT code, r²SCAN DFPT permittivity and Born charges with their ground state (12 atoms, 120 k-points, further k-points of its own for the field's response): 9 s on one H100 GPU.", "Our DFT code, RPA@r²SCAN dielectric matrix at one q-point with its ground state (12 atoms, 2 k-points, 1,390 empty bands, 150 eV screening cutoff): 62 s on 16 vCPUs (Intel Xeon).", "Our DFT code, DD-RSH-CAM single point (12 atoms, 48 k-points): 7.3 min on 16 vCPUs (Intel Xeon).", "Our DFT code, DD-RSH-CAM's screened stand-in single point with band energies (12 atoms, 48 k-points, bands at 1 k-point): 8.4 min on 16 vCPUs (Intel Xeon).", "Our DFT code, r²SCAN single point, 2 runs (12 atoms): 16 s (30 k-points) and 35 s (120 k-points) on 4 vCPUs (AMD EPYC).", "Our DFT code, r²SCAN single point with band energies (12 atoms, 72 k-points, bands at 137 k-points): 18 s on 16 vCPUs (AMD EPYC).", "Our DFT code, r²SCAN single point with band energies (12 atoms, 72 k-points, bands at 28 k-points): 30 s on 4 vCPUs (AMD EPYC).", "Our DFT code, HSE06 single point with band energies (12 atoms, 48 k-points, bands at 1 k-point): 3.3 min on 16 vCPUs (AMD EPYC).", "Our DFT code, r²SCAN single point with band energies (12 atoms, 70 k-points, bands at 4 k-points): 19 s on 4 vCPUs (AMD EPYC).", "Our DFT code, r²SCAN DFPT Γ-point phonons, permittivity and Born charges with their ground state (12 atoms, 72 k-points, 270-point k-mesh for the density and further k-points of its own for the field's response): 11 s on one H100 GPU.", "pydefect, finite-size charge corrections, 10 runs: 2 to 3 s each on 4 vCPUs, summing to 22 s.", "Our DFT code, DD-RSH-CAM single point of the perfect supercell for the step to the valence-band top (48 atoms, 1 k-point): 22 s on 16 vCPUs (Intel Xeon).", "Our DFT code, DD-RSH-CAM single point with band edges for the step to the valence-band top (12 atoms, 63 k-points): 28 s on 16 vCPUs (Intel Xeon).", "Its runs, timed or not, include those on the perfect crystal, and the semilocal search for the defect's structures."]}}